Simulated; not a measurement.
{"formula": "K2LiAsI6", "space_group": "R-3", "property": "relaxed structure and formation energy", "method": {"name": "r²SCAN+rVV10", "program": "our DFT code"}, "notes": ["The values with spin–orbit coupling rest on a further run, with no atom moved. All the others leave it out. In our tests on six compounds, our DFT code and VASP differed by 0.01 eV per atom on average in the coupling's effect on the formation energy.", "The hull is built from a list of measured and predicted phases of these elements, in the same method. Most of those were relaxed by a learned potential and then loosely by DFT, which in a few left the potential's cell as it was.", "The formation energy is relative to bcc K, bcc Li, grey As and solid I₂.", "Our list of phases has no other structure of this formula, so none was compared.", "The gap of a halide in r²SCAN+rVV10 is typically 25 to 35% too narrow, by our tests.", "With spin–orbit coupling a gap in r²SCAN+rVV10 is usually too narrow, so it needn't be nearer the real one than the gap without."], "values": {"formation_energy_eV_per_atom": -0.987, "energy_above_hull_meV_per_atom": 43, "cohesive_energy_eV_per_atom": 2.51, "band_gap_eV": 2.22, "gap_is_direct": false, "least_direct_gap_eV": 2.34, "density_g_per_cm3": 4.16, "volume_Å3_per_atom": 36.77, "magnetic_order": "none", "formation_energy_with_spin_orbit_eV_per_atom": -0.975, "band_gap_with_spin_orbit_eV": 2.04, "least_direct_gap_with_spin_orbit_eV": 2.15, "dimensions_of_bonding": 3, "is_polar": false, "nearest_neighbours_Å": {"As–I": 2.87, "Li–I": 2.97, "K–I": 3.45}, "neighbours": {"K": "9 I (3 at 3.45, 3 at 3.96 and 3 at 4.06 Å) [3 more I at 4.74 Å]", "Li": "6 I at 2.97 Å [LiI₆ octahedron, angles 85 to 95°]", "As": "6 I at 2.87 Å [AsI₆ octahedron]", "I": "1 As at 2.87 Å, 1 Li at 2.97 Å and 3 K (1 at 3.45, 1 at 3.96 and 1 at 4.06 Å)"}, "lowest_mixture_of_other_formulas": [{"formula": "K2LiI3", "space_group": "Pnma", "share_of_atoms": 0.6, "formation_energy_eV_per_atom": -1.585, "structure_is_from": "Alexandria"}, {"formula": "AsI3", "space_group": "R-3", "share_of_atoms": 0.4, "formation_energy_eV_per_atom": -0.198, "structure_is_from": "the Materials Project"}], "energy_above_that_mixture_meV_per_atom": 43}, "structure": {"cell": {"a": 8.179, "c": 19.044}, "sites": [["K", "6c", 0, 0, 0.2414], ["Li", "3a", 0, 0, 0], ["As", "3b", 0, 0, 0.5], ["I", "18f", 0.012, 0.4275, 0.2518]], "relaxed_in": "r²SCAN+rVV10", "before_relaxation": {"source": "a calculated one from the Alexandria database", "space_group": "R3", "cell": {"a": 8.336, "c": 21.979}, "sites": [["K", "3a", 0, 0, 0], ["K", "3a", 0, 0, 0.5003], ["Li", "3a", 0, 0, 0.2116], ["As", "3a", 0, 0, 0.7881], ["I", "9b", 0.0204, 0.6077, 0.5458], ["I", "9b", 0.0946, 0.3595, 0.3873]]}}, "notes_on_the_results": {"notes": ["DFT reaches this structure both by itself and after a learned potential has taken the relaxation's first steps. No distortion of lower symmetry was looked for, except any that an order of spins or orbitals brings, so the crystal may be unstable against one.", "The crystal's relaxation began in space group R3 with 10 atoms in the primitive cell, and ended within 0.03 Å of the higher symmetry of space group R-3.", "Through its 6 I, Li shares corners with 6 As. Through its 6 I, As shares corners with 6 Li. That count leaves out K.", "No moments survive from a start with parallel spins.", "The band gap is indirect, from the zone-boundary point k = (0, 0.5, 1) to the zone-boundary point k = (0.5, 0, 0.5). The least direct gap lies at the zone-boundary point k = (0.5, 0, 0.5). Here k is in the reciprocal axes of the conventional cell."], "on_the_method": {"known_error": "On compounds with a large volume per atom in our tests, it missed measured formation enthalpies by 0.06 eV per atom and volumes by 1.7% on average. Its competing phases and elements may have used any of our builds. Put on one zero, their energies agreed within 0.13 meV per atom in nine of ten, but about one magnetic run in fifty ended in another state."}}, "run_times": {"relaxation_and_ground_state": ["The learned potential PET-MAD, first guess at the structure, which DFT may not use (10 atoms): 10 s on 4 vCPUs (Intel Xeon).", "Our DFT code, r²SCAN+rVV10 single point, 3 runs (10 atoms): from 10 s (16 k-points) to 36 s (3×3×3 k-mesh, spin-polarised) on 4 vCPUs (Intel Xeon), summing to 80 s.", "Our DFT code, r²SCAN+rVV10 relaxation, 2 runs (10 atoms): 13 s (5×5×5 k-mesh, 2 steps) and 19 s (3×3×3 k-mesh, 14 steps) on 16 vCPUs (Intel Xeon).", "Our DFT code, r²SCAN+rVV10 relaxation, 4 runs (10 atoms): from 13 s (16 k-points, 2 steps) to 53 s (3×3×3 k-mesh, 10 steps) on 4 vCPUs (Intel Xeon), summing to 2.1 min.", "Our DFT code, r²SCAN+rVV10 single point with band energies, 2 runs (10 atoms, 3×3×3 k-mesh): 17 s (bands at 48 k-points) and 18 s (bands at 66 k-points) on 16 vCPUs (Intel Xeon).", "Our DFT code, r²SCAN+rVV10+SOC single point with band energies, 2 runs (10 atoms, 16 k-points): 12 s (with a search for the band edges over many further k-points) and 18 s (bands at 9 k-points) on 16 vCPUs (Intel Xeon).", "Together these used 40 vCPU-minutes."]}}